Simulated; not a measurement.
{"formula": "C17H14CuN3S", "space_group": "P-1", "property": "Bader charges", "method": {"name": "r²SCAN+rVV10, with Bader's analysis of the density", "program": "our DFT code", "known_error": "In our tests on over 100 crystals, our DFT code's and VASP's mean charges of an element differed by 0.01 e in the median, and by about 0.3 e at most, in perchlorates, where our DFT code's match a calculation with all the electrons."}, "notes": ["Sites are numbered by element in the order of the structure's list, and are given only where an element's atoms differ by 0.05 e or more.", "A Bader charge is not an oxidation state: in a salt it's usually smaller, and in an alloy it also counts how the atoms share the space.", "Our own script averages the atoms' charges, and gives any maximum of the density on a bond between two like atoms of a non-metal or metalloid to those atoms.", "The remaining notes are on the crystal's structure and ground state.", "r²SCAN+rVV10 puts Cu's and Ag's filled d levels too high, so such a compound's gap is typically 0.6 to 1.1 eV too narrow, and can close."], "values": {"mean_charges_e": {"N": -1.26, "H": 0.06, "Cu": 0.73, "C": 0.13, "S": 0.13}, "charges_of_unlike_sites_e": {"N1": -1.22, "N2": -1.17, "N3": -1.41, "C1": 0.32, "C2": -0.03, "C3": -0.05, "C4": 0.64, "C5": -0.05, "C6": -0.02, "C7": -0.04, "C8": -0.04, "C9": 0.71, "C10": 0.35, "C11": -0.03, "C12": -0.04, "C13": -0.04, "C14": -0.03, "C15": 0.57, "C16": -0.03, "C17": -0.03}, "mean_basin_volumes_Å3": {"N": 16.0, "H": 6.2, "Cu": 13.2, "C": 10.3, "S": 25.2}}, "structure": {"cell": {"a": 5.911, "b": 9.748, "c": 12.637, "alpha": 90.62, "beta": 103.54, "gamma": 97.98}, "sites": [["N", "2i", 0.0331, 0.4373, 0.2269], ["N", "2i", 0.307, 0.5072, 0.6586], ["N", "2i", 0.4044, 0.36, 0.0538], ["H", "2i", 0.0136, 0.9516, 0.3996], ["H", "2i", 0.0447, 0.1923, 0.4463], ["H", "2i", 0.0993, 0.6533, 0.2181], ["H", "2i", 0.1322, 0.5938, 0.3513], ["H", "2i", 0.1485, 0.1725, 0.9033], ["H", "2i", 0.2147, -0.0047, 0.114], ["H", "2i", 0.2495, 0.2271, 0.2028], ["H", "2i", 0.2464, 0.3061, 0.7099], ["H", "2i", 0.3425, 0.4348, 0.8161], ["H", "2i", 0.3699, 0.9484, 0.3298], ["H", "2i", 0.3405, 0.2044, 0.5906], ["H", "2i", 0.4459, 0.873, 0.7484], ["H", "2i", 0.4067, 0.3561, 0.4407], ["H", "2i", 0.4744, 0.1083, 0.8305], ["Cu", "2i", 0.1385, 0.4193, 0.0926], ["C", "2i", 0.0243, 0.5776, 0.2676], ["C", "2i", 0.0715, 0.0233, 0.1458], ["C", "2i", 0.0898, 0.154, 0.1941], ["C", "2i", 0.0851, 0.661, 0.7306], ["C", "2i", 0.1099, 0.8051, 0.5221], ["C", "2i", 0.0977, 0.8056, 0.7692], ["C", "2i", 0.1428, 0.8862, 0.4357], ["C", "2i", 0.1323, 0.0711, 0.8639], ["C", "2i", 0.2258, 0.6233, 0.6529], ["C", "2i", 0.2284, 0.4111, 0.7339], ["C", "2i", 0.2724, 0.718, 0.5676], ["C", "2i", 0.2999, 0.9022, 0.7772], ["C", "2i", 0.3165, 0.0341, 0.8238], ["C", "2i", 0.3421, 0.8836, 0.3959], ["C", "2i", 0.4325, 0.6531, 0.9814], ["C", "2i", 0.4708, 0.7143, 0.5258], ["C", "2i", 0.5052, 0.7978, 0.4412], ["S", "2i", 0.2093, 0.6687, 0.0351]], "relaxed_in": "r²SCAN+rVV10", "starting_structure": "a measured one from the Crystallography Open Database"}, "ground_state": {"method": "r²SCAN+rVV10", "program": "our DFT code", "energy_above_hull_meV_per_atom": 221, "magnetic_order": "none"}, "notes_on_the_results": {"notes": ["The remaining notes are on the crystal's structure and ground state.", "Its volume ends 7% smaller than in the measured structure from which it began. The calculation leaves out thermal and zero-point expansion."]}, "run_times": {"this_property": ["Our DFT code, r²SCAN+rVV10 single point with Bader charges (72 atoms, 72 k-points): 54 s on 16 vCPUs (AMD EPYC)."]}}